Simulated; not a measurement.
{"formula": "GeO", "space_group": "P2_12_12_1", "property": "piezoelectric response", "method": {"name": "r²SCAN, from the Berry phases and stresses of strained cells, the Born charges and the vibrations at Γ, at 0 K", "program": "dft", "known_error": "In our tests of r²SCAN on three crystals like wurtzite, d₃₃ was 2 to 20% from the measured one, and a soft crystal's coefficients, or those whose electrons' and atoms' parts largely cancel, can be much further off."}, "notes": ["The coefficients are the independent ones of one domain, in Voigt's notation, with x along a and y in the plane of a and b. e is for a held strain, and d for a free crystal. Both change sign in the inverted crystal.", "The remaining notes are on the crystal's structure and ground state.", "The gap in r²SCAN is typically 20 to 30% too narrow, by our tests."], "caution": "The crystal's structure or ground state is in some doubt; see the notes after the results.", "structure": {"cell": {"a": 4.622, "b": 5.033, "c": 10.605}, "sites": [["Ge", "4a", 0.1152, 0.0017, 0.4859], ["Ge", "4a", 0.2163, 0.7164, 0.7533], ["O", "4a", 0.013, 0.5307, 0.1889], ["O", "4a", 0.2127, 0.6589, 0.9364]], "relaxed_in": "r²SCAN", "starting_structure": "a calculated one from the Alexandria database"}, "values": {"largest_longitudinal_e_C_per_m2": 0.28, "largest_longitudinal_d_pC_per_N": 12.9, "largest_shear_d_pC_per_N": 58.4, "size_of_hydrostatic_d_pC_per_N": 0.0, "largest_longitudinal_g_mV_m_per_N": 101, "largest_thickness_coupling_k2_percent": 1.1, "largest_shear_thickness_coupling_k2_percent": 4.8, "largest_clamped_film_e31f_C_per_m2": 0.53, "largest_harvesting_figure_GPa": 2.3, "e_C_per_m2": {"e14": -0.15, "e25": -0.48, "e36": -0.09}, "d_pC_per_N": {"d14": -5.0, "d25": -58.4, "d36": -3.7}, "elastic_constants_GPa": {"C11": 55.4, "C12": 7.7, "C13": 13.0, "C22": 42.4, "C23": 31.9, "C33": 88.9, "C44": 30.8, "C55": 8.2, "C66": 24.6}}, "ground_state": {"method": "r²SCAN", "program": "dft", "energy_above_hull_meV_per_atom": 190, "magnetic_order": "none"}, "notes_on_the_results": {"notes": ["The longitudinal e is largest in size along (x, y, z) = (0.58, 0.58, 0.58), at −0.28 C/m². Of that, −0.19 comes from the electrons with the atoms held, and −0.09 from the atoms' shifts, to which the vibration at 94 cm⁻¹ (85% Ge and 15% O, by kinetic energy) gives −0.09.", "A plate's most nearly longitudinal thickness vibration has a coupling k² of up to 1.1%, with the plate's normal along (x, y, z) = (0.66, 0.58, 0.48). Along it, the static permittivity with the cell held is 13.2, and the stiffness against stretching is 57 GPa. A shear thickness vibration's k² is up to 4.8%, with the normal along (x, y, z) = (0.83, 0.56, 0.00). Its motion is along (x, y, z) = (0.00, 0.00, 1.00), with an e of 0.29 C/m² in size and a stiffness at zero field of 15.3 GPa. The static permittivity along that normal is 12.5.", "In a film that its substrate holds in the plane, the transverse coefficient e₃₁,f, which is the charge on its faces for a stretch in the plane, is up to 0.53 C/m² in size, with the film's normal along (x, y, z) = (0.46, 0.76, 0.46). With that normal, e₃₁,f is +0.53 C/m² for a stretch along (x, y, z) = (−0.70, −0.01, 0.71), against −0.11 for one across that. Of the +0.53, +0.30 comes from the electrons with the atoms held, and +0.23 from the atoms' shifts, to which the vibration at 94 cm⁻¹ (85% Ge and 15% O, by kinetic energy) gives +0.25. The harvesting figure e₃₁,f²/ε is up to 2.3 GPa, with the normal along (x, y, z) = (0.50, 0.74, 0.45), where the film's relative permittivity is 14.1.", "In size, the largest longitudinal d is 12.9 pC/N, along (x, y, z) = (0.58, 0.58, 0.58). The largest voltage coefficient g of a plate with electrodes on its faces, which is d over the free crystal's permittivity, both along its normal, is 101 mV m/N, along (x, y, z) = (0.62, 0.54, 0.58). The largest shear coefficient of any cut is 58.4 pC/N in size, with the field along b, and the shear in the plane normal to the field. The crystal isn't polar, so an equal pressure on all sides gives no polarisation.", "The remaining notes are on the crystal's structure and ground state.", "Another structure of this formula, one built by analogy with a form of PbO, in space group Pca2_1, whose strongest bonds, judged by their lengths, form layers, lies 47 meV per atom below the crystal."]}, "run_times": {"this_property": ["r²SCAN DFPT Γ-point phonons, permittivity and Born charges with their ground state (16 atoms, 100 k-points, further k-points of its own for the field's response): 11 min on 4 vCPUs (Intel Xeon Platinum 8488C).", "r²SCAN single point with Berry-phase polarisation, 7 runs (16 atoms, 196 k-points): 85 s to 2.9 min each on 4 vCPUs, summing to 15 min.", "Together these used 1.7 vCPU-hours."]}}